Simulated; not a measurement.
{"formula": "Na3Li2ReO6", "space_group": "C2/m", "property": "orbital make-up of the electronic states", "method": {"name": "r²SCAN, with Löwdin's projections of the states", "program": "our DFT code", "known_error": "In our tests on 61 crystals, our DFT code and VASP agreed within 0.05 eV on a centre and 1 point on a share nine times in ten, but another choice of orbitals often changes a share by 10 to 60% of itself, and typically moves a centre by 0.1 eV, or by 0.3 for an early metal's d and 0.7 for a metal's p."}, "notes": ["Our DFT code projects the states on free atoms' orbitals, made orthogonal by Löwdin's method, and our own script averages over energy, so counts and shares are approximate.", "A shell's centre is the mean energy of the middle 80% of its filled states, over all its element's atoms, and its marks are the means around their 10% and 90% points. Its count includes its share of the bonds, so a formally empty shell has one too.", "What a shell has below the lowest energy that is counted, as in the 2s bands of N, O and F, is left out, so its count can be short.", "Energies are from the valence-band top, and states are counted down to −12 eV. A shell may have gaps between its marks, so its centre is a mean and needn't be a level. Weight in a distant band can pull a mark far out, and the centre too.", "The shares of the highest filled and the lowest empty state are means over any states that are degenerate with them. Those within 0.3 eV can differ, since a flatter band nearby can outweigh that state.", "The rest of the states lies in shells that aren't named, such as most elements' outer s, or in no orbital, as between the atoms. Most metals' empty p shells aren't projected on, so their neighbours' counts and shares take in part of that weight.", "These states are calculated without spin–orbit coupling, which would split Re 5d.", "The remaining notes are on the crystal's structure and ground state.", "The gap in r²SCAN is typically 20 to 30% too narrow, by our tests."], "values": {"filled_shells": {"Re 5d": {"electrons_per_atom": 3.8, "centre_eV": -4.63, "lower_mark_eV": -5.0, "upper_mark_eV": -4.1}, "O 2p": {"electrons_per_atom": 5.0, "centre_eV": -1.82, "lower_mark_eV": -4.7, "upper_mark_eV": -0.2}}, "shares_within_0.3_eV_of_the_valence_band_top_percent": {"O 2p": 98, "the rest": 1}, "shares_within_0.3_eV_of_the_conduction_band_bottom_percent": {"Re 5d": 55, "O 2p": 37, "the rest": 8}, "shares_of_the_highest_filled_state_percent": {"O 2p": 99, "the rest": 1}, "shares_of_the_lowest_empty_state_percent": {"Re 5d": 57, "O 2p": 33, "the rest": 10}}, "structure": {"cell": {"a": 5.245, "b": 9.073, "c": 5.506, "beta": 108.42}, "sites": [["Na", "2a", 0, 0, 0], ["Na", "4g", 0, 0.3216, 0], ["Li", "4h", 0, 0.1663, 0.5], ["Re", "2d", 0, 0.5, 0.5], ["O", "4i", 0.2744, 0, 0.706], ["O", "8j", 0.2172, 0.3515, 0.705]], "relaxed_in": "r²SCAN", "starting_structure": "a calculated one, made by putting other elements into a structure from the Materials Project or the Crystallography Open Database and relaxing it with the learned potential PET-OMat"}, "ground_state": {"method": "r²SCAN", "program": "our DFT code", "energy_above_hull_meV_per_atom": 11, "magnetic_order": "none"}, "run_times": {"this_property": ["Our DFT code, r²SCAN single point with density of states (12 atoms, 180 k-points, 1,859-point k-mesh for the density of states): 20 s on 16 vCPUs (Intel Xeon)."]}}